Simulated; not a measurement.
{"material": "amorphous SiO₂/largely crystalline HfO₂ with an oxide layer of 50% Ba and 50% Bi", "family": "dipole layers between amorphous silica and largely crystalline hafnia", "design": {"dopant": "Ba", "codopant": "Bi", "share": 50}, "added_cations_1e14_per_cm2": {"Ba": 3.63, "Bi": 3.63}, "method": "Learned potentials made this structure. NEP89 quenched the two films, and PET-MAD relaxed them, and then, with every mass set to 25 u, melted the middle of the stack at 5000 K, held it at 3200 K for 4.5 ps, cooled it to 1400 K in 9 ps and then to 100 K, and relaxed it. r²SCAN at 500 eV (PAW, Γ point, dipole correction) then relaxed it for up to 12 steps, towards 0.12 eV/Å. Atoms tagged 0 stayed where the potentials put them, and those tagged 2 moved as one body. The undoped stacks' and crystalline oxides' values were calculated beforehand in the DFT code, with the same PAW files. A threshold shift is the vacuum step of a blank, which is the same stack with a layer of HfO₂, less this stack's.", "check_against_measurements": "This method missed its check: for six elements, differences between mean shifts were 0.32 V off, where 0.25 was allowed and predicting no change gives 0.44. That supports a large change's direction, and not its size. The other quantities are unchecked. No measured shift was compared for Ba. No measured shift was compared for Bi.", "limits": "There is no silicon channel, gate metal or fixed charge, and the layer was put at the interface by hand. The potentials have no explicit long-range electrostatics. PET-MAD's energies favour large dipoles more than r²SCAN's do, so it probably exaggerates differences between layers. The slab's free faces can set its gap. The melt's height is fixed by an assumed volume for each oxide, which the added thickness mostly repeats.", "note": "This is one small glass. Its step scatters from glass to glass by 0.6 to 1.2 V, depending on the layer, so only the mean of many is a prediction. A state's shares are as the DFT code divides it among the atoms, and another division would give other shares.", "zero_of_the_shifts": "The blank only adds HfO₂ to HfO₂, which should shift nothing, yet its vacuum step lies 0.26 ± 0.05 V from that of the stack with no layer, for an unknown cause. So the zero of these shifts is unsure by about that much, and those from the blank were mostly more negative than the measured ones.", "threshold_shift_of_all_cells_V": {"mean": -1.156, "standard_error": 0.077, "cells": 127, "mean_from_the_stack_with_no_layer": -0.893}, "r2SCAN": {"vacuum_step_hafnia_less_silica_eV": -0.165, "slab_gap_eV": 2.753, "highest_filled_state_shares": {"O": 0.95, "Si": 0.0, "Hf": 0.05, "Bi": 0.0, "Ba": 0.0}, "lowest_empty_state_shares": {"O": 0.41, "Si": 0.02, "Hf": 0.01, "Bi": 0.56, "Ba": 0.01}, "threshold_shift_V": -1.102, "largest_force_left_eV_per_angstrom": 0.092, "dopants": {"Ba": {"effective_coordination_number": 6.21, "oxygen_bond_angstrom": 2.759, "share_of_its_oxygens_on_Si": 0.52, "share_of_its_oxygens_on_Hf": 0.48}, "Bi": {"effective_coordination_number": 3.12, "oxygen_bond_angstrom": 2.137, "share_of_its_oxygens_on_Si": 0.45, "share_of_its_oxygens_on_Hf": 0.36}}, "Si_O_Si_bridges": 44, "oxygens_on_one_Si": 9, "O_O_bonds": 0}, "structure_from_the_learned_potentials": {"cell_angstrom": [10.5, 10.5, 30.0], "elements": "O O Si O O O O O O Si Si O Si Si Si O O O Si O O O Si O O O Si Si O O Si O O O Si O Si O O Si O O O O O Si O Si O Si Si O O Si Si Si O O O O O Si O O O O Si Si O O O O Hf O O Hf Hf O O Hf O O O Hf O O O O O O O O O Hf O O O Hf Hf O O Hf O Hf O O Hf O Hf O Hf O O O Hf O Hf Hf O O O O O Hf Hf O Hf Hf Hf Hf O O O O O O Hf O O O O Hf O O Bi O O Bi O O O Bi Ba O Bi O Ba Ba O O O Ba", "tags": "011110111000001011111011111000010110111000100010011000110110111011010101211221211111222112112222112221111222212121111222221121121111112211222222111111111111111111", "positions_angstrom": [[4.499, 5.243, 8.225], [2.085, 2.92, 9.86], [7.674, 6.537, 9.965], [7.93, 8.786, 12.678], [2.589, 8.488, 12.254], [5.368, 9.921, 8.055], [7.308, 5.802, 11.396], [8.667, 7.757, 10.396], [3.812, 1.549, 16.041], [0.792, 3.009, 8.876], [7.914, 2.068, 6.601], [8.447, 5.785, 8.735], [2.76, 0.124, 5.861], [0.438, 2.083, 6.091], [9.39, 5.156, 13.267], [2.792, 8.955, 5.448], [2.272, 3.495, 17.144], [9.598, 6.647, 12.636], [3.674, 3.161, 16.318], [9.306, 4.024, 12.119], [10.486, 8.98, 12.101], [0.823, 3.657, 5.706], [3.733, 8.386, 11.068], [6.274, 1.022, 10.056], [0.809, 2.376, 11.986], [6.467, 0.204, 12.571], [2.083, 3.312, 11.437], [3.788, 9.513, 8.249], [1.086, 4.467, 8.157], [6.609, 2.054, 5.596], [2.963, 7.455, 6.278], [3.778, 6.878, 10.431], [4.731, 3.863, 5.971], [8.58, 1.562, 11.535], [4.837, 5.936, 9.634], [4.02, 1.155, 5.443], [5.047, 3.751, 11.817], [3.315, 3.759, 14.795], [5.153, 8.747, 11.744], [8.201, 5.135, 7.278], [9.337, 1.757, 5.848], [6.716, 5.608, 6.709], [1.971, 4.811, 11.969], [8.079, 3.522, 7.306], [2.84, 0.066, 7.48], [6.01, 0.874, 8.471], [6.175, 6.858, 9.428], [5.057, 2.26, 6.129], [9.622, 5.495, 6.508], [9.78, 2.67, 11.399], [6.952, 1.305, 11.516], [3.342, 8.028, 7.756], [1.396, 0.926, 5.401], [5.08, 5.308, 6.696], [1.267, 8.999, 13.16], [6.666, 5.844, 12.902], [7.493, 1.018, 7.792], [1.547, 10.416, 13.833], [6.228, 2.684, 12.021], [1.676, 6.366, 6.295], [5.061, 4.553, 10.448], [6.26, 8.965, 12.964], [9.965, 2.93, 9.8], [4.261, 6.503, 5.898], [3.468, 9.463, 9.866], [0.043, 4.831, 14.342], [0.707, 5.04, 6.645], [9.165, 8.054, 11.926], [0.707, 1.94, 7.673], [3.636, 2.897, 11.92], [5.08, 1.998, 7.742], [5.496, 9.458, 14.382], [9.085, 4.675, 23.06], [9.325, 9.632, 16.999], [3.729, 7.73, 18.886], [3.833, 2.089, 24.166], [7.333, 2.09, 24.168], [5.116, 3.671, 16.964], [5.582, 6.038, 24.541], [2.107, 8.933, 19.403], [2.105, 10.185, 20.98], [5.619, 8.785, 17.076], [9.094, 7.48, 20.618], [9.086, 8.953, 19.062], [0.329, 8.812, 22.784], [9.086, 3.233, 24.59], [3.833, 8.811, 22.781], [9.094, 6.742, 16.338], [0.393, 7.831, 18.876], [3.837, 6.09, 22.582], [9.288, 3.83, 17.038], [0.348, 5.055, 18.913], [7.327, 8.81, 22.783], [9.078, 9.924, 23.067], [7.331, 6.091, 22.582], [9.078, 0.79, 24.54], [2.079, 2.197, 20.731], [0.314, 6.387, 20.457], [5.581, 9.928, 23.07], [7.338, 3.561, 22.774], [2.082, 3.231, 24.584], [0.331, 1.125, 20.456], [5.573, 10.17, 20.899], [5.508, 3.682, 19.23], [9.063, 4.937, 20.837], [0.333, 6.092, 22.581], [5.586, 4.678, 23.059], [5.582, 0.793, 24.546], [0.33, 7.334, 24.17], [9.113, 10.166, 20.771], [3.832, 7.336, 24.17], [0.338, 2.527, 18.909], [9.077, 8.479, 24.595], [5.59, 4.927, 20.91], [9.014, 3.673, 19.126], [2.051, 4.952, 20.912], [7.356, 6.35, 20.424], [0.331, 2.088, 24.164], [2.081, 6.036, 24.537], [3.835, 3.56, 22.772], [2.081, 0.789, 24.537], [0.329, 0.841, 22.581], [7.838, 5.218, 13.886], [7.309, 1.086, 20.437], [7.328, 7.335, 24.171], [7.226, 10.281, 18.888], [2.136, 3.656, 19.274], [2.081, 9.923, 23.065], [5.547, 8.886, 19.173], [3.817, 6.338, 20.467], [7.38, 7.751, 18.841], [7.245, 5.002, 18.885], [3.798, 10.216, 18.952], [3.822, 4.974, 19.02], [3.839, 0.841, 22.583], [2.081, 8.478, 24.593], [3.856, 1.064, 20.478], [9.036, 2.204, 20.605], [7.329, 0.841, 22.584], [0.333, 3.561, 22.77], [5.578, 8.482, 24.599], [2.085, 4.675, 23.059], [9.082, 6.038, 24.539], [5.584, 3.235, 24.585], [2.488, 5.548, 14.014], [5.584, 7.436, 20.618], [2.063, 7.476, 20.805], [0.168, 5.304, 16.624], [0.597, 10.364, 18.89], [5.322, 4.884, 12.971], [4.071, 6.638, 15.411], [9.386, 8.475, 15.278], [6.418, 0.97, 16.734], [3.84, 2.456, 18.993], [4.005, 8.63, 15.795], [6.239, 7.266, 13.48], [6.498, 6.004, 16.502], [3.807, 0.923, 13.554], [5.614, 2.218, 20.7], [7.264, 2.471, 18.771], [0.951, 7.963, 14.42], [0.788, 1.256, 16.666]]}, "structure_after_r2SCAN": {"cell_angstrom": [10.5, 10.5, 30.0], "elements": "O O Si O O O O O O Si Si O Si Si Si O O O Si O O O Si O O O Si Si O O Si O O O Si O Si O O Si O O O O O Si O Si O Si Si O O Si Si Si O O O O O Si O O O O Si Si O O O O Hf O O Hf Hf O O Hf O O O Hf O O O O O O O O O Hf O O O Hf Hf O O Hf O Hf O O Hf O Hf O Hf O O O Hf O Hf Hf O O O O O Hf Hf O Hf Hf Hf Hf O O O O O O Hf O O O O Hf O O Bi O O Bi O O O Bi Ba O Bi O Ba Ba O O O Ba", "tags": "011110111000001011111011111000010110111000100010011000110110111011010101211221211111222112112222112221111222212121111222221121121111112211222222111111111111111111", "positions_angstrom": [[4.499, 5.243, 8.225], [2.084, 2.911, 9.851], [7.666, 6.425, 10.01], [8.018, 8.708, 12.786], [2.685, 8.453, 12.275], [5.368, 9.921, 8.055], [7.306, 5.539, 11.345], [8.637, 7.63, 10.505], [4.045, 0.902, 15.945], [0.792, 3.009, 8.876], [7.914, 2.068, 6.601], [8.447, 5.785, 8.735], [2.76, 0.124, 5.861], [0.438, 2.083, 6.091], [9.304, 4.927, 13.283], [2.792, 8.955, 5.448], [2.558, 2.845, 17.061], [9.512, 6.444, 12.708], [3.969, 2.5, 16.274], [9.272, 3.864, 12.079], [10.565, 8.712, 12.175], [0.823, 3.657, 5.706], [3.777, 8.332, 11.056], [6.261, 0.97, 10.053], [0.82, 2.236, 11.943], [6.527, 0.098, 12.558], [2.121, 3.172, 11.455], [3.788, 9.513, 8.249], [1.086, 4.467, 8.157], [6.609, 2.054, 5.596], [2.963, 7.455, 6.278], [3.782, 6.815, 10.445], [4.731, 3.863, 5.971], [8.612, 1.412, 11.473], [4.83, 5.851, 9.668], [4.02, 1.155, 5.443], [5.027, 3.577, 11.765], [3.719, 3.206, 14.77], [5.199, 8.74, 11.697], [8.201, 5.135, 7.278], [9.337, 1.757, 5.848], [6.716, 5.608, 6.709], [2.122, 4.618, 12.119], [8.079, 3.522, 7.306], [2.84, 0.066, 7.48], [6.01, 0.874, 8.471], [6.169, 6.779, 9.498], [5.057, 2.26, 6.129], [9.622, 5.495, 6.508], [9.792, 2.538, 11.362], [6.982, 1.207, 11.503], [3.342, 8.028, 7.756], [1.396, 0.926, 5.401], [5.08, 5.308, 6.696], [1.342, 8.743, 13.23], [6.614, 5.654, 12.831], [7.493, 1.018, 7.792], [1.531, 10.146, 13.965], [6.283, 2.602, 11.996], [1.676, 6.366, 6.295], [4.999, 4.419, 10.412], [6.338, 8.838, 12.925], [9.965, 2.879, 9.778], [4.261, 6.503, 5.898], [3.476, 9.421, 9.864], [-0.114, 4.53, 14.363], [0.707, 5.04, 6.645], [9.186, 7.888, 12.019], [0.707, 1.94, 7.673], [3.669, 2.645, 11.845], [5.08, 1.998, 7.742], [5.623, 9.243, 14.381], [9.346, 3.931, 22.973], [9.556, 9.037, 16.957], [4.012, 7.016, 18.787], [4.094, 1.344, 24.079], [7.594, 1.345, 24.081], [5.418, 2.96, 16.922], [5.843, 5.294, 24.454], [2.371, 8.209, 19.317], [2.375, 9.456, 20.892], [5.917, 8.164, 16.973], [9.345, 6.756, 20.526], [9.326, 8.228, 18.992], [0.59, 8.068, 22.697], [9.347, 2.489, 24.503], [4.094, 8.067, 22.694], [9.351, 6.167, 16.53], [0.653, 7.125, 18.802], [4.098, 5.345, 22.495], [9.502, 3.135, 16.972], [0.603, 4.353, 18.827], [7.588, 8.066, 22.696], [9.339, 9.18, 22.98], [7.592, 5.347, 22.495], [9.34, 0.045, 24.453], [2.345, 1.476, 20.645], [0.577, 5.672, 20.378], [5.842, 9.184, 22.983], [7.599, 2.817, 22.687], [2.343, 2.487, 24.497], [0.606, 0.399, 20.372], [5.83, 9.441, 20.812], [5.778, 2.953, 19.173], [9.331, 4.213, 20.757], [0.594, 5.348, 22.494], [5.847, 3.933, 22.972], [5.843, 0.048, 24.46], [0.591, 6.59, 24.083], [9.385, 9.435, 20.678], [4.093, 6.591, 24.083], [0.601, 1.826, 18.84], [9.338, 7.735, 24.508], [5.849, 4.204, 20.834], [9.281, 2.95, 19.074], [2.312, 4.228, 20.818], [7.604, 5.629, 20.36], [0.592, 1.344, 24.077], [2.342, 5.292, 24.45], [4.096, 2.816, 22.685], [2.342, 0.045, 24.45], [0.59, 0.096, 22.494], [7.727, 4.997, 13.859], [7.579, 0.366, 20.362], [7.589, 6.591, 24.084], [7.487, 9.566, 18.814], [2.398, 2.942, 19.193], [2.342, 9.179, 22.978], [5.812, 8.186, 19.117], [4.082, 5.618, 20.385], [7.606, 7.036, 18.769], [7.501, 4.291, 18.825], [4.064, 9.506, 18.848], [4.102, 4.267, 18.933], [4.1, 0.096, 22.496], [2.342, 7.734, 24.506], [4.112, 0.343, 20.392], [9.307, 1.476, 20.537], [7.59, 0.097, 22.497], [0.594, 2.817, 22.683], [5.839, 7.738, 24.512], [2.346, 3.931, 22.972], [9.343, 5.294, 24.452], [5.845, 2.491, 24.498], [2.803, 5.061, 14.244], [5.839, 6.722, 20.55], [2.332, 6.754, 20.714], [0.342, 4.638, 16.567], [0.9, 9.658, 18.799], [5.236, 4.737, 12.909], [4.372, 6.197, 15.272], [9.551, 7.817, 15.311], [6.723, 0.339, 16.625], [4.1, 1.741, 18.911], [4.272, 8.204, 15.777], [6.243, 7.125, 13.258], [6.726, 5.376, 16.566], [3.85, 0.588, 13.438], [5.874, 1.485, 20.624], [7.539, 1.757, 18.714], [1.14, 7.602, 14.406], [1.071, 0.55, 16.576]]}, "run_times": ["melt and quench of 2 cells with the learned potential PET-MAD, 64 runs (162 atoms): 2,281 to 5,493 s each on 4 vCPUs (AMD EPYC, Intel Xeon).", "r²SCAN relaxation, 128 runs (162 atoms): 98 to 1,058 s each on 16 vCPUs (AMD EPYC, Intel Xeon).", "HSE06 single point, 4 runs (162 atoms): 398 to 1,083 s each on 16 vCPUs (AMD EPYC, Intel Xeon)."]}